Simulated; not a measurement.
{"formula": "Sm4Fe3B6", "space_group": "C2/m", "property": "orbital make-up of the electronic states", "method": {"name": "r²SCAN, with Löwdin's projections of the states", "program": "our DFT code", "known_error": "In our tests on 61 crystals, our DFT code and VASP agreed within 0.05 eV on a centre and 1 point on a share nine times in ten, but another choice of orbitals often changes a share by 10 to 60% of itself, and typically moves a centre by 0.1 eV, or by 0.3 for an early metal's d and 0.7 for a metal's p."}, "notes": ["Our DFT code projects the states on free atoms' orbitals, made orthogonal by Löwdin's method, and our own script averages over energy, so counts and shares are approximate.", "A shell's centre is the mean energy of the middle 80% of its filled states, over all its element's atoms, and its marks are the means around their 10% and 90% points. Its count includes its share of the bonds, so a formally empty shell has one too.", "Energies are from the Fermi level, and states are counted down to −12 eV, or −17 for Sm 5d and B 2p. A shell may have gaps between its marks, so its centre is a mean and needn't be a level. Weight in a distant band can pull a mark far out, and the centre too.", "Densities of states are of both spins, and are converged to about 5%, except beside narrow peaks and in dips. Those at the Fermi level are averaged over about 0.1 eV, so beside a steep edge they take in its tail.", "The rest of the states lies in shells that aren't named, such as most elements' outer s, or in no orbital, as between the atoms. Most metals' empty p shells aren't projected on, so their neighbours' counts and shares take in part of that weight.", "The d shell of Sm is wide enough to take in part of the neighbours' states, so its weight in the filled states and at the Fermi level can be too high.", "The remaining notes are on the crystal's structure and ground state.", "Sm is calculated as trivalent, with its 4f electrons held in the core, so their moment and levels are left out. Its PAW file is pslibrary's, regenerated with an added f projector that was set by agreement with VASP.", "r²SCAN puts the magnetic metals Cr, Fe and Co too low in energy beside many of their compounds, so one that has been made can seem unstable, most of all where that element is among its competing phases.", "r²SCAN can give a metal moments that are too large, or that the real one lacks, and can choose the wrong order."], "values": {"filled_shells": {"Sm 5d": {"electrons_per_atom": 2.3, "centre_eV": -2.28, "lower_mark_eV": -6.9, "upper_mark_eV": -0.5}, "Fe 3d": {"electrons_per_atom": 6.7, "centre_eV": -2.35, "lower_mark_eV": -4.3, "upper_mark_eV": -0.6}, "B 2p": {"electrons_per_atom": 2.5, "centre_eV": -4.44, "lower_mark_eV": -9.0, "upper_mark_eV": -1.4}}, "states_at_the_fermi_level_per_eV_per_atom": 0.27, "mean_states_per_eV_per_atom_in_ranges_from_the_fermi_level": {"−1.5 to 0 eV": 0.65, "−0.3 to 0 eV": 0.32, "0 to 0.3 eV": 0.33, "0 to 1.5 eV": 0.46}, "shares_at_the_fermi_level_percent": {"Fe 3d": 43, "Sm 5d": 34, "B 2p": 12, "the rest": 11}, "states_at_the_fermi_level_per_eV_per_atom_of_its_element": {"Sm 5d": 0.3, "Fe 3d": 0.51, "B 2p": 0.073}}, "structure": {"cell": {"a": 9.33, "b": 5.377, "c": 7.767, "beta": 106.27}, "sites": [["Sm", "4i", 0.2298, 0, 0.7711], ["Sm", "4i", 0.4384, 0, 0.2301], ["Fe", "2a", 0, 0, 0], ["Fe", "4i", 0.126, 0, 0.3366], ["B", "4h", 0, 0.1675, 0.5], ["B", "8j", 0.1672, 0.3337, 0.5011]], "relaxed_in": "r²SCAN", "starting_structure": "a calculated one from the Materials Project"}, "ground_state": {"method": "r²SCAN", "program": "our DFT code", "energy_above_hull_meV_per_atom": 79, "magnetic_order_without_4f_moments": "antiferromagnetic"}, "notes_on_the_results": {"notes": ["Within 1.5 eV of the Fermi level the density of states, per eV and atom and averaged over about 0.1 eV, is highest (0.82) at −1.00 eV. Within 1.5 eV of the Fermi level it is lowest (0.27) at the Fermi level.", "The remaining notes are on the crystal's structure and ground state.", "The crystal's relaxation began in space group R-3m with 13 atoms in the primitive cell, and didn't keep that symmetry."]}, "run_times": {"this_property": ["Our DFT code, r²SCAN single point with density of states (26 atoms, 196 k-points, 1,352-point k-mesh for the density of states, spin-polarised): 3.5 min on 16 vCPUs (AMD EPYC)."]}}